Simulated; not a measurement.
{"material": "amorphous SiO₂/largely crystalline HfO₂ with an oxide layer of 75% Li and 25% Dy", "family": "dipole layers between amorphous silica and largely crystalline hafnia", "design": {"dopant": "Li", "codopant": "Dy", "share": 25}, "added_cations_1e14_per_cm2": {"Dy": 1.81, "Li": 5.44}, "method": "Learned potentials made this structure. NEP89 quenched the two films, and PET-MAD relaxed them, and then, with every mass set to 25 u, melted the middle of the stack at 5000 K, held it at 3200 K for 4.5 ps, cooled it to 1400 K in 9 ps and then to 100 K, and relaxed it. r²SCAN in our DFT code at 500 eV (PAW, Γ point, dipole correction) then relaxed it for up to 12 steps, towards 0.12 eV/Å. Atoms tagged 0 stayed where the potentials put them, and those tagged 2 moved as one body. The undoped stacks' and crystalline oxides' values were calculated beforehand in our DFT code, with the same PAW files. A threshold shift is the vacuum step of a blank, which is the same stack with a layer of HfO₂, less this stack's. The learned potential is poor for open 4f shells, so it melted Y in place of Dy, and only the DFT relaxation tells the two apart. There Dy is trivalent, with its 4f electrons held in the core, so their levels are left out of the gap.", "check_against_measurements": "This method missed its check: for six elements, differences between mean shifts were 0.32 V off, where 0.25 was allowed and predicting no change gives 0.44. That supports a large change's direction, and not its size. The other quantities are unchecked. Measured with Dy alone, in other stacks: about −0.25 V from a 1 nm cap, of which an unknown share reached the interface (Van Elshocht et al., Journal of Vacuum Science and Technology B 27, 209, 2009). No measured shift was compared for Li.", "limits": "There is no silicon channel, gate metal or fixed charge, and the layer was put at the interface by hand. The potentials have no explicit long-range electrostatics. PET-MAD's energies favour large dipoles more than r²SCAN's do, so it probably exaggerates differences between layers. The slab's free faces can set its gap. The melt's height is fixed by an assumed volume for each oxide, which the added thickness mostly repeats.", "note": "This is one small glass. Its step scatters from glass to glass by 0.6 to 1.2 V, depending on the layer, so only the mean of many is a prediction. A state's shares are as our DFT code divides it among the atoms, and another division would give other shares.", "caution": "Some of these results are doubtful; see the notes after them.", "zero_of_the_shifts": "The blank only adds HfO₂ to HfO₂, which should shift nothing, yet its vacuum step lies 0.26 ± 0.05 V from that of the stack with no layer, for an unknown cause. So the zero of these shifts is unsure by about that much, and those from the blank were mostly more negative than the measured ones.", "threshold_shift_of_all_cells_V": {"mean": -0.707, "standard_error": 0.075, "cells": 128, "mean_from_the_stack_with_no_layer": -0.443}, "r2SCAN": {"vacuum_step_hafnia_less_silica_eV": -0.253, "slab_gap_eV": 4.302, "highest_filled_state_shares": {"Si": 0.01, "O": 0.95, "Hf": 0.03, "Li": 0.01, "Dy": 0.01}, "lowest_empty_state_shares": {"Si": 0.28, "O": 0.68, "Hf": 0.01, "Li": 0.03, "Dy": 0.01}, "threshold_shift_V": -1.014, "largest_force_left_eV_per_angstrom": 0.116, "dopants": {"Dy": {"effective_coordination_number": 4.69, "oxygen_bond_angstrom": 2.218, "share_of_its_oxygens_on_Si": 0.6, "share_of_its_oxygens_on_Hf": 0.5}, "Li": {"effective_coordination_number": 2.72, "oxygen_bond_angstrom": 1.961, "share_of_its_oxygens_on_Si": 0.61, "share_of_its_oxygens_on_Hf": 0.61}}, "Si_O_Si_bridges": 42, "oxygens_on_one_Si": 12, "O_O_bonds": 0}, "structure_from_the_learned_potentials": {"cell_angstrom": [10.5, 10.5, 28.0], "elements": "Si O Si O O O O O O Si O O Si O O O Si O O O Si O O O Si O O O O O Si O Si Si Si Si Si Si O O O O O Si Si O O O Si O O Si O Si Si O O Si O Si O O O O Si O O O O O Si O O O O Hf O O O O Hf O O Hf O Hf Hf O O O O O Hf O Hf O Hf O Hf Hf Hf O Hf O Hf O Hf O Hf O O Hf O O Hf O Hf O O O O O O Hf Hf Hf Hf O O O O Hf O O O O O O O O O Hf O O O O Li Li O Li Li O O Li Dy Dy O Li", "tags": "11010110011110111000000011111010111100011100100100101001100110111001000112222112122212121111211211121212221122211211221112111221122222221111221211111111111111", "positions_angstrom": [[8.835, 5.894, 11.289], [10.224, 6.369, 10.531], [9.562, 9.841, 6.658], [0.05, 5.244, 15.084], [8.583, 8.67, 6.05], [9.198, 5.321, 12.735], [0.237, 2.322, 12.125], [3.155, 3.699, 8.213], [9.185, 4.072, 5.953], [4.161, 6.629, 10.888], [2.155, 8.61, 13.687], [0.082, 8.54, 12.067], [7.899, 8.388, 9.816], [2.905, 9.26, 7.946], [3.175, 10.287, 10.562], [5.786, 3.408, 10.008], [2.937, 8.99, 9.57], [1.441, 1.63, 7.649], [7.373, 2.01, 6.133], [2.531, 6.176, 7.663], [7.741, 3.559, 6.584], [5.068, 5.57, 7.943], [2.299, 7.861, 5.722], [6.284, 1.317, 8.404], [0.537, 8.807, 13.608], [1.112, 3.147, 9.888], [9.483, 8.788, 9.702], [5.627, 5.992, 10.902], [3.09, 2.463, 11.24], [8.574, 0.166, 7.675], [3.997, 0.175, 11.981], [7.752, 3.458, 8.24], [3.66, 8.126, 13.429], [6.964, 2.533, 9.288], [6.285, 4.538, 11.158], [6.974, 0.446, 11.296], [7.122, 0.737, 7.148], [2.515, 6.272, 6.045], [0.587, 4.054, 7.669], [4.478, 7.943, 14.791], [5.888, 4.035, 12.621], [3.307, 5.508, 10.066], [2.121, 0.061, 5.745], [1.067, 1.28, 6.08], [9.576, 6.529, 15.301], [4.037, 5.784, 5.568], [10.129, 0.573, 5.745], [1.556, 8.242, 9.935], [3.575, 5.255, 8.497], [0.416, 9.106, 7.17], [4.143, 7.963, 9.957], [7.108, 8.424, 6.749], [10.316, 7.767, 14.571], [5.492, 5.781, 6.382], [1.964, 9.177, 6.62], [7.009, 9.626, 10.357], [4.537, 9.24, 12.595], [1.657, 3.068, 8.385], [7.347, 8.009, 8.308], [1.577, 3.001, 11.451], [7.904, 7.244, 10.987], [6.373, 9.893, 6.59], [3.628, 6.836, 12.404], [1.811, 4.114, 12.652], [0.108, 7.966, 10.564], [0.985, 2.749, 5.371], [1.237, 5.369, 5.497], [7.74, 1.698, 10.457], [6.233, 7.219, 6.116], [6.572, 4.59, 6.056], [0.334, 4.105, 6.068], [3.384, 0.964, 13.239], [7.946, 9.466, 18.279], [2.44, 8.1, 20.809], [0.677, 3.167, 22.624], [4.189, 6.987, 21.095], [5.935, 5.58, 20.61], [0.599, 1.649, 18.931], [4.27, 1.257, 18.904], [7.693, 0.36, 22.561], [6.063, 0.149, 18.421], [4.185, 3.171, 22.622], [0.684, 0.358, 22.567], [4.183, 1.736, 21.097], [8.586, 2.892, 14.346], [0.689, 6.984, 21.102], [9.34, 5.598, 18.502], [7.681, 3.17, 22.62], [3.785, 3.414, 15.347], [9.463, 6.943, 16.932], [9.288, 1.314, 16.835], [7.648, 4.252, 18.89], [9.431, 4.32, 22.197], [7.711, 9.312, 15.35], [5.935, 5.354, 18.446], [2.427, 0.324, 20.612], [9.52, 0.132, 18.524], [4.241, 6.773, 18.914], [7.743, 2.863, 17.435], [2.431, 4.319, 22.197], [2.318, 0.192, 18.482], [5.933, 2.851, 20.802], [10.259, 3.73, 13.711], [4.182, 5.611, 22.563], [0.679, 1.733, 21.095], [4.195, 8.419, 22.624], [7.515, 7.983, 16.816], [0.673, 6.368, 19.014], [5.934, 4.321, 22.191], [7.689, 8.42, 22.622], [5.94, 8.104, 20.8], [4.215, 7.764, 16.861], [6.053, 1.47, 16.924], [9.432, 5.58, 20.616], [2.507, 5.584, 18.469], [0.768, 2.518, 14.994], [9.442, 9.572, 22.193], [9.442, 8.101, 20.808], [1.716, 4.128, 17.417], [9.536, 3.909, 17.341], [7.676, 1.501, 18.974], [0.694, 8.416, 22.629], [4.164, 4.201, 18.487], [4.331, 2.735, 17.079], [0.642, 2.581, 16.967], [7.684, 1.736, 21.091], [5.942, 9.569, 22.192], [7.672, 6.777, 18.886], [0.618, 9.617, 18.255], [5.936, 0.327, 20.61], [7.68, 5.612, 22.569], [7.689, 6.987, 21.096], [4.186, 0.36, 22.565], [2.43, 2.848, 20.812], [9.438, 0.326, 20.605], [2.425, 5.575, 20.614], [2.702, 6.484, 16.707], [5.766, 9.108, 17.237], [3.294, 9.237, 17.753], [5.947, 6.628, 16.877], [0.683, 5.608, 22.574], [2.44, 9.569, 22.197], [6.136, 3.94, 16.896], [9.431, 2.854, 20.804], [5.402, 0.895, 11.448], [7.852, 4.697, 10.716], [9.365, 1.339, 11.522], [1.912, 5.091, 15.708], [7.986, 6.444, 15.058], [7.452, 4.742, 14.106], [1.713, 0.96, 14.311], [7.858, 0.335, 12.606], [0.188, 10.307, 14.047], [4.273, 2.16, 9.931], [8.756, 0.616, 14.643], [3.88, 3.211, 13.256], [2.47, 1.511, 16.971], [6.255, 8.852, 14.224]]}, "structure_after_r2SCAN": {"cell_angstrom": [10.5, 10.5, 28.0], "elements": "Si O Si O O O O O O Si O O Si O O O Si O O O Si O O O Si O O O O O Si O Si Si Si Si Si Si O O O O O Si Si O O O Si O O Si O Si Si O O Si O Si O O O O Si O O O O O Si O O O O Hf O O O O Hf O O Hf O Hf Hf O O O O O Hf O Hf O Hf O Hf Hf Hf O Hf O Hf O Hf O Hf O O Hf O O Hf O Hf O O O O O O Hf Hf Hf Hf O O O O Hf O O O O O O O O O Hf O O O O Li Li O Li Li O O Li Dy Dy O Li", "tags": "11010110011110111000000011111010111100011100100100101001100110111001000112222112122212121111211211121212221122211211221112111221122222221111221211111111111111", "positions_angstrom": [[8.983, 5.778, 11.24], [10.321, 6.245, 10.392], [9.562, 9.841, 6.658], [0.489, 5.128, 14.974], [8.583, 8.67, 6.05], [9.465, 5.184, 12.636], [0.25, 2.288, 12.102], [3.155, 3.699, 8.213], [9.185, 4.072, 5.953], [4.289, 6.59, 10.824], [2.403, 8.661, 13.495], [0.22, 8.407, 11.956], [7.994, 8.306, 9.801], [2.905, 9.26, 7.946], [3.239, 10.171, 10.548], [5.825, 3.384, 10.003], [3.008, 8.906, 9.536], [1.441, 1.63, 7.649], [7.373, 2.01, 6.133], [2.531, 6.176, 7.663], [7.741, 3.559, 6.584], [5.068, 5.57, 7.943], [2.299, 7.861, 5.722], [6.284, 1.317, 8.404], [0.775, 8.725, 13.446], [1.091, 3.151, 9.875], [9.577, 8.675, 9.612], [5.755, 5.962, 10.802], [3.065, 2.304, 11.136], [8.574, 0.166, 7.675], [4.142, 0.089, 11.89], [7.752, 3.458, 8.24], [3.892, 8.096, 13.324], [6.991, 2.515, 9.282], [6.37, 4.508, 11.14], [7.07, 0.422, 11.244], [7.122, 0.737, 7.148], [2.515, 6.272, 6.045], [0.587, 4.054, 7.669], [4.718, 7.922, 14.674], [5.926, 3.988, 12.569], [3.369, 5.475, 10.073], [2.121, 0.061, 5.745], [1.067, 1.28, 6.08], [10.022, 6.404, 15.208], [4.037, 5.784, 5.568], [10.129, 0.573, 5.745], [1.659, 8.099, 9.848], [3.575, 5.255, 8.497], [0.416, 9.106, 7.17], [4.247, 7.898, 9.858], [7.108, 8.424, 6.749], [10.685, 7.645, 14.441], [5.492, 5.781, 6.382], [1.964, 9.177, 6.62], [7.159, 9.561, 10.38], [4.784, 9.182, 12.467], [1.657, 3.068, 8.385], [7.347, 8.009, 8.308], [1.6, 2.934, 11.413], [8.051, 7.147, 10.959], [6.373, 9.893, 6.59], [3.795, 6.791, 12.344], [1.92, 4.035, 12.586], [0.206, 7.834, 10.456], [0.985, 2.749, 5.371], [1.237, 5.369, 5.497], [7.828, 1.659, 10.381], [6.233, 7.219, 6.116], [6.572, 4.59, 6.056], [0.334, 4.105, 6.068], [3.597, 0.871, 13.174], [8.374, 9.255, 18.048], [2.902, 7.85, 20.556], [1.139, 2.917, 22.371], [4.651, 6.736, 20.843], [6.397, 5.33, 20.357], [1.071, 1.395, 18.702], [4.728, 1.075, 18.622], [8.155, 0.11, 22.308], [6.528, -0.015, 18.164], [4.647, 2.921, 22.369], [1.146, 0.108, 22.314], [4.645, 1.485, 20.844], [8.779, 2.862, 14.75], [1.151, 6.734, 20.849], [9.795, 5.39, 18.272], [8.143, 2.919, 22.367], [4.094, 3.347, 15.19], [9.937, 6.842, 16.807], [9.761, 1.068, 16.606], [8.1, 4.045, 18.518], [9.893, 4.069, 21.944], [8.051, 9.113, 15.133], [6.396, 5.123, 18.188], [2.889, 0.073, 20.359], [9.96, -0.103, 18.28], [4.702, 6.509, 18.681], [8.236, 2.677, 17.018], [2.893, 4.068, 21.944], [2.756, -0.043, 18.238], [6.395, 2.601, 20.549], [10.4, 3.647, 13.736], [4.644, 5.36, 22.31], [1.141, 1.483, 20.842], [4.657, 8.168, 22.371], [7.907, 7.771, 16.622], [1.147, 6.106, 18.764], [6.396, 4.07, 21.938], [8.151, 8.169, 22.369], [6.402, 7.853, 20.548], [4.615, 7.552, 16.735], [6.514, 1.271, 16.619], [9.894, 5.329, 20.363], [2.968, 5.32, 18.242], [1.106, 2.394, 14.794], [9.904, 9.321, 21.94], [9.904, 7.851, 20.556], [2.302, 3.787, 17.234], [10.102, 3.687, 17.197], [8.14, 1.305, 18.68], [1.156, 8.166, 22.376], [4.678, 3.954, 18.276], [4.75, 2.539, 16.842], [1.115, 2.329, 16.771], [8.146, 1.485, 20.838], [6.404, 9.318, 21.939], [8.088, 6.555, 18.642], [1.064, 9.419, 17.906], [6.398, 0.076, 20.357], [8.142, 5.362, 22.316], [8.151, 6.736, 20.843], [4.648, 0.11, 22.312], [2.892, 2.597, 20.559], [9.9, 0.076, 20.353], [2.887, 5.325, 20.361], [3.141, 6.236, 16.492], [6.176, 8.922, 16.997], [3.773, 8.934, 17.799], [6.339, 6.422, 16.621], [1.145, 5.358, 22.321], [2.902, 9.319, 21.944], [6.569, 3.768, 16.54], [9.893, 2.603, 20.551], [5.492, 0.864, 11.3], [7.943, 4.606, 10.72], [9.449, 1.311, 11.387], [2.452, 4.775, 15.505], [8.425, 6.244, 15.022], [7.336, 4.618, 14.751], [1.998, 0.761, 14.251], [7.933, 0.403, 12.572], [0.385, 10.216, 13.867], [4.319, 2.139, 9.863], [8.987, 0.441, 14.55], [3.972, 3.097, 13.119], [2.92, 1.197, 16.648], [6.384, 8.95, 14.236]]}, "notes_on_the_results": {"known_limit": "Where our DFT code holds a lanthanide's 4f shell in the core, it uses pslibrary's PAW files with an added f projector. That projector was set by agreement with VASP, so a repeat in VASP isn't wholly independent. "}, "run_times": ["melt and quench of 2 cells with the learned potential PET-MAD, 64 runs (158 atoms): 2,567 to 4,824 s each on 4 vCPUs (AMD EPYC, Intel Xeon).", "r²SCAN relaxation in our DFT code, 128 runs (158 atoms): 110 to 700 s each on 16 vCPUs (AMD EPYC, Intel Xeon).", "HSE06 single point in our DFT code, 4 runs (158 atoms): 462 to 659 s each on 16 vCPUs (AMD EPYC)."]}